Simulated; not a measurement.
{"material": "amorphous Ta₀.₈Zr₀.₂O₂.₄ on GaN", "family": "amorphous insulators on GaN and silicon carbide", "design": {"channel": "GaN", "host": "Ta", "guest": "Zr", "share": 0.2, "nitrogen": 0}, "what": "band alignment of amorphous Ta₀.₈Zr₀.₂O₂.₄ on GaN(0001)", "method": "The line-up is the mean of 10 stacks in r²SCAN, and the insulator's edges are the median of 6 vibrating cells in dielectric-dependent PBE0. All were quenched with the learned potential PET-MAD. The channel's edges are HSE06's, with spin–orbit coupling. The code is our DFT code, but for the channel's lattice and spin–orbit shift and the permittivity, which are VASP's. The interfaces are abrupt, with no interlayer. A stack has a gap if r²SCAN gives it over 0.3 eV at its one k-point. The others are averaged in, and the barriers are unsound if they are the majority. The optical permittivity is from r²SCAN in VASP.", "check_against_measurements": {"summary": "Barriers for holes were compared with 18 photoemission values from three groups, mostly of simple oxides on GaN. A change of insulator within one group's values was 0.63 eV off, against 1.03 eV for predicting no change, but among the metal oxides alone it was hardly better than predicting no change. Barriers for electrons failed the same check (1.6 eV off, no better than no change), and oxynitrides, the interface's own dipole and the other properties are unchecked.", "properties": {"barrier for holes": {"bar": "missed, with an error in a change of 0.63 eV, where 0.5 was allowed and predicting no change gives 1.03", "least_change_taken_as_resolved": "0.65 eV"}}, "failed": {"barrier for electrons": "an error in a change of 1.63 eV, against a bar of 0.50 and 1.60 for predicting no change"}}, "known_limit": "Against 12 measured cases on GaN and SiC, ten of this method's conduction edges were within about 0.8 eV, as often high as low. MgO's was about 3 eV too low, and that of an oxide of Al and Ti 1.5 eV too high. So a change in the barrier for electrons between insulators was no better than predicting none.", "caveats": ["By our own rule, a cell is partly crystallised if its cations' strongest Bragg peak is over half a perfect crystal's. Glassy ones have 0.15 to 0.4 of it, and some lie between.", "The hybrid's gaps of these glasses can miss those of real films by about 2 eV either way. Silica's is 9.9 eV against a measured 8.9 (Afanas'ev and Stesmans, 2000), and MgO's barriers on GaN are 2.3 eV for holes and 0.1 for electrons, against a measured 1.2 and 2.8 (Supardan and colleagues, 2019)."], "against_photoemission": "This very pair wasn't compared. In the check's Ta₂O₅ on GaN, the insulator's conduction edge over the channel's valence edge is 0.78 eV above one group's measured value, and the barrier for holes is 0.44 eV above one group's measured value. This design may miss by another amount.", "percent_of_stacks_with_a_gap": 100.0, "channel_gap_ev": 3.154, "values": {"electron_barrier_ev": 1.315, "hole_barrier_ev": 1.094, "insulator_gap_ev": 5.563, "density_g_cm3": 6.543, "optical_permittivity": 3.998}, "standard_errors_of_sampling": {"electron_barrier_ev": 0.077, "hole_barrier_ev": 0.081, "insulator_gap_ev": 0.087, "density_g_cm3": 0.109, "optical_permittivity": 0.057}, "partly_crystallised_but_counted_with_the_rest": {"stacks": "0 of 10", "cells_of_the_glass": "0 of 6"}, "definitions": "The barrier for holes is the channel's valence edge less the insulator's, and that for electrons is the insulator's conduction edge less the channel's. By our own rule, the glass's valence edge passes over one filled level for every 20 anions, which in oxides usually puts it 0.2 to 0.7 eV under the highest, and with nitrogen can put it further. Its conduction edge passes over up to as many empty levels that are spread over fewer than ten atoms.", "run_times": ["r²SCAN and HSE06 on the channel's crystal in our DFT code (4 atoms): 11 s on 16 vCPUs (Intel Xeon).", "melt, quench and vibrations of the glass with PET-MAD, 6 runs (102 atoms): 1,715 to 2,335 s each on 4 vCPUs (AMD EPYC).", "r²SCAN relaxation of the glass in our DFT code, 6 runs (102 atoms): 155 to 706 s each on 16 vCPUs (AMD EPYC, Intel Xeon).", "levels of the glass in our DFT code, once with HSE06 and twice with dielectric-dependent PBE0, 6 runs (102 atoms): 249 to 494 s each on 16 vCPUs (AMD EPYC, Intel Xeon).", "melt and quench of the insulator on the channel with PET-MAD, 10 runs (279 atoms): 646 to 1,707 s each on 16 vCPUs (AMD EPYC, Intel Xeon).", "r²SCAN relaxation of the stack in our DFT code, 10 runs (369 atoms): 388 to 2,560 s each on 16 vCPUs (AMD EPYC, Intel Xeon)."]}